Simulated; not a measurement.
{"formula": "CaBiTiO5", "space_group": "P2_1/c", "property": "electric field gradients and quadrupole couplings", "method": {"name": "r²SCAN", "program": "dft", "known_error": "In our tests on 74 crystals, 83 quadrupole couplings of various elements lay typically 10% from the measured ones, and within 25% four times in five, though small ones can be far off."}, "notes": ["The gradients are for atoms at rest. Vzz is the tensor's principal value of largest size. A coupling is the size of eQVzz/h, for the isotope's tabulated quadrupole moment Q (Stone, IAEA, INDC(NDS)-0833, 2021, and for Bi arXiv:2503.19488). A site's number counts its element's sites in the structure's order. The gradients are calculated with harder PAW data than usual, which can change the gradients at elements other than Bi by about a tenth.", "Spin–orbit coupling is left out, which can move the gradients at and beside Bi. In our tests it moved some heavy elements' by next to nothing, and Bi's in Bi₂Se₃ by over half."], "caution": "Some of these results are doubtful; see the notes after them.", "values": {"sites": {"Ca": {"Vzz_1e21_V_per_m2": -3.36, "asymmetry": 0.87, "isotope": "43Ca", "quadrupole_coupling_size_MHz": 3.31, "highest_NQR_line_MHz": 0.652}, "Bi": {"Vzz_1e21_V_per_m2": -17.9, "asymmetry": 0.3, "Vzz_axis": "at 23° to its shortest bond (to O)", "isotope": "209Bi", "quadrupole_coupling_size_MHz": 183, "highest_NQR_line_MHz": 30.2}, "Ti": {"Vzz_1e21_V_per_m2": 3.81, "asymmetry": 0.52, "isotope": "49Ti", "quadrupole_coupling_size_MHz": 22.7, "highest_NQR_line_MHz": 4.74}, "O1": {"Vzz_1e21_V_per_m2": 4.14, "asymmetry": 0.34, "isotope": "17O", "quadrupole_coupling_size_MHz": 2.56, "highest_NQR_line_MHz": 0.751}, "O2": {"Vzz_1e21_V_per_m2": 5.85, "asymmetry": 0.3, "isotope": "17O", "quadrupole_coupling_size_MHz": 3.62, "highest_NQR_line_MHz": 1.07}, "O3": {"Vzz_1e21_V_per_m2": 10.0, "asymmetry": 0.62, "isotope": "17O", "quadrupole_coupling_size_MHz": 6.19, "highest_NQR_line_MHz": 1.74}, "O4": {"Vzz_1e21_V_per_m2": 6.9, "asymmetry": 0.25, "isotope": "17O", "quadrupole_coupling_size_MHz": 4.27, "highest_NQR_line_MHz": 1.27}, "O5": {"Vzz_1e21_V_per_m2": 5.13, "asymmetry": 0.25, "isotope": "17O", "quadrupole_coupling_size_MHz": 3.17, "highest_NQR_line_MHz": 0.941}}}, "structure": {"cell": {"a": 5.802, "b": 10.778, "c": 8.561, "beta": 107.77}, "sites": [["Ca", "4e", 0.0332, 0.0978, 0.1758], ["Bi", "4e", 0.4747, 0.1017, 0.8448], ["Ti", "4e", 0.3774, 0.6188, 0.053], ["O", "4e", 0.2164, 0.7336, 0.5077], ["O", "4e", 0.2263, 0.5373, 0.1818], ["O", "4e", 0.2775, 0.036, 0.0101], ["O", "4e", 0.3367, 0.2071, 0.3426], ["O", "4e", 0.352, 0.541, 0.853]], "relaxed_in": "r²SCAN", "starting_structure": "a calculated one from the Materials Project"}, "ground_state": {"method": "r²SCAN", "program": "dft", "energy_above_hull_meV_per_atom": 137, "magnetic_order": "none"}, "notes_on_the_results": {"notes": ["By Löwdin's projections, Bi's p orbital along the axis of Vzz holds 0.56 electrons, and the two across it 0.53 each on average. These counts move charge from anions to cations, so they compare only between sites with like neighbours, and to about 0.03 electron. In our tests an imbalance of under 0.2 electron followed the gradient poorly.", "At Ca, Ti, O1, O2, O3, O4 and O5, a coarser mesh of k-points may change the gradient by up to a quarter, or by 0.04 × 10²¹ V/m² where it is small.", "Where the asymmetry is near 1, Vzz's sign and axis say little.", "The remaining notes are on the crystal's structure and ground state.", "Learned potentials relaxed some other structures of this formula and put them higher, and DFT didn't calculate them, so one may still be lower.", "The ground state's Fermi level lies about 0.5 eV above a gap of about 0.9 eV, with 4 electrons between them for every 32 atoms, and about 0.6 eV below a gap of about 2.7 eV, with 4 holes between them for every 32 atoms."]}, "run_times": {"this_property": ["r²SCAN single point with electric field gradients, 2 runs (32 atoms, 800 eV cutoff): 93 s (96 k-points) and 2.7 min (216 k-points) on 16 vCPUs (Intel Xeon).", "r²SCAN single point (32 atoms, 192 k-points): 86 s on 16 vCPUs (Intel Xeon).", "Together these used 90 vCPU-minutes."]}}